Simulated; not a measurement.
{"formula": "Mg12PdCu6", "space_group": "Im-3", "property": "optical response and colour of a metal", "method": {"name": "r²SCAN", "program": "dft", "known_error": "In our tests on 21 metals, its reflectance near 633 nm missed the measured one by 4 percentage points in the median, but by 19 to 28 in copper, TiN and AuAl₂, and in an earlier test by 38 in VN."}, "notes": ["The spectrum is that of independent particles, without local fields or spin–orbit coupling. The free electrons' damping isn't calculated, but taken as 0.1 eV. The transitions between bands are smeared by 0.1 eV, and their lifetimes, which would smooth peaks and dips, are left out.", "A reflectance is a flat surface's at normal incidence, and the colour is that of its mirror reflection in daylight. They and ε are means over polarisations. The film is free-standing and has that mean ε, and the sunlight is AM1.5G. The sphere is far smaller than the wavelength, and a value for a range is a mean over photon energy.", "r²SCAN puts the filled d bands of Cu too high, so any transitions from them begin too low, in a true metal by some tenths of an eV.", "The lowest plasmon is taken as the first energy at which ε₁ rises through zero with an ε₂ under 2, or under 5 if that zero is sharp. The strongest peak of energy loss can lie far higher. Over 8 eV ε₁ often grazes zero, so the plasmon can be many eV wide, and another zero could have counted. Its energy hasn't been tested against measurement."], "values": {"unscreened_plasma_energy_of_free_electrons_eV": 4.87, "lowest_plasmon_eV": 10.9, "interband_onset_eV": null, "reflectance_percent": {"450 nm": 81, "550 nm": 84, "633 nm": 83, "650 nm": 84}, "permittivity_at_633_nm": {"ε1": -26, "ε2": 15}, "interband_ε2": {"0.5 eV": 91, "0.75 eV": 84, "1 eV": 98, "1.25 eV": 56, "1.5 eV": 31, "2 eV": 14, "3 eV": 4.6, "5 eV": 2.6}, "plasmonic_quality_−ε1/ε2_at_633_nm": 1.7, "colour_CIELAB": {"L*": 93, "a*": -1, "b*": 2, "C*": 2}, "sunlight_absorbed_by_an_opaque_piece_percent": 18, "daylight_through_a_10_nm_film_percent": 24, "absorption_of_a_small_sphere_in_water_um2_per_um3": {"400 to 700 nm": 11, "700 to 1350 nm": 1.7}, "mean_interband_ε2_from_800_to_2500_nm": 72}, "structure": {"cell": {"a": 8.735}, "sites": [["Mg", "24g", 0, 0.1791, 0.2793], ["Pd", "2a", 0, 0, 0], ["Cu", "12e", 0.1362, 0, 0.5]], "relaxed_in": "r²SCAN", "starting_structure": "a calculated one from the Alexandria database"}, "ground_state": {"method": "r²SCAN", "program": "dft", "energy_above_hull_meV_per_atom": 91, "magnetic_order": "none"}, "notes_on_the_results": {"notes": ["With the transitions between bands, the lowest plasmon lies at 10.90 eV, where the mean ε₁ rises through zero and ε₂, with the free electrons' part, is 0.59.", "The mean ε₂ of the transitions between bands is already over 1 at 0.3 eV, the lowest energy that is looked at, so no onset is given. A clear window, in which it stays under 1 just above the plasmon, is looked for only where the plasmon lies under 5 eV.", "The absorption of a small sphere of it in water has no strong, clear peak between 0.5 and 5 eV, but rises to 204 μm² per μm³ by 5 eV. The sphere's plasmon needs ε₁ near −3.5 and a small ε₂."]}, "run_times": {"this_property": ["r²SCAN single point with independent-particle optics (19 atoms, 6×6×6 k-mesh, 230 bands, k·p interpolation between the k-points): 3.8 min on 4 vCPUs (Intel Xeon)."]}}